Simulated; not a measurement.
{"material": "Pm-3m LaAlO₃(110) on Im-3m Nb(110)", "what": "A dielectric film's permittivity, and the inverse capacitance of its ideal interface, calculated in r²SCAN+rVV10", "check_against_measurements": "The interface capacitance from this method failed its check against measurements, so it is only an ideal, abrupt interface's and shouldn't be taken for a real device's. On six measured capacitors it did worse than guessing, being about 60 m²/F too low for two of amorphous Al₂O₃, for which sapphire stood in, and from 7 too low to 9 too high for the others. The permittivities were far better than guessing, but also missed the bars that were set beforehand: the static one through a few crystals with soft modes, and the electronic one narrowly.", "cell": {"method": "Both lattices are from r²SCAN+rVV10 in VASP, and the electrode is strained to fit the film. This is the pair's smallest fit, whose faces needn't be those that would grow. The learned potential PET-MAD, with D3's dispersion, relaxed 32 placings and chose the endings and how the two lie. r²SCAN+rVV10 in our DFT code then relaxed the stack to 0.01 eV/Å, within any symmetry that it nearly had, and with the electrode's last 3 Å held where that potential left it. The DFT runs have no spin. It wasn't searched for unstable modes, and nothing tests whether the two would react.", "film": {"bulk_lattice_lengths_A": [3.775, 3.775, 3.775], "atoms": 120, "thickness_between_outer_atoms_A": 21.1, "plane_at_the_interface_before_relaxing": "3 O"}, "electrode": {"bulk_lattice_lengths_A": [3.294, 3.294, 3.294], "atoms": 40, "thickness_between_outer_atoms_A": 9.5, "plane_at_the_interface_before_relaxing": "8 Nb", "strain_in_the_plane": "−0.8% and −0.8%"}, "shortest_distance_across": "2.17 Å, from the electrode's Nb to the film's O"}, "definitions": "The permittivity is along the film's normal. For a film of thickness t, 1/C per area is t/(ε ε₀) plus this one interface's inverse capacitance, and a capacitor's other interface adds its own. t counts from where the film would begin if all its atoms had the density of its middle, and each Å by which that plane is moved into the film adds 11.29/ε m²/F. A negative value only means that the film acts thinner than t. The added oxide thickness is the same quantity in Å of SiO₂. The electrode's imperfect screening is included. A small part of that, the Fermi level's rise within its bands, was worked out from its levels outside the program. Here t counts from 1.31 Å above the electrode's highest atom. Our DFT code's own output counts t from the input's dielectric_boundary, midway between the two sides, and lacks that small part, so it prints another value.", "with_relaxed_ions": {"method": "r²SCAN+rVV10, on 4×3 k-points with 0.15 eV of Gaussian smearing. A charged sheet over the film draws in 3×10¹² electrons per cm², and the values come from a straight line through the potential's change in the film. The ions relax in its field, at 0 K, with the film free along its normal and in shear but clamped in its plane. Constant forces cancel those that the first relaxation left.", "program": "Our DFT code (PAW, 500 eV)", "known_error": "The permittivity was a median of 4% from measurements at room temperature, on 39 crystals, but four of the five measured above 30 came out 18 to 110% too high. The inverse capacitance failed its check, and in trials on about 40 stacks a thicker film, a tighter relaxation or an electrode's finer k-mesh moved it by up to 0.8 m²/F, but for one that then fell into another structure.", "errors_from_the_lines_bend_and_any_leak_alone": {"permittivity": 0.2, "inverse_capacitance_m2_per_F": 0.03}, "static_permittivity": 29.7, "inverse_interface_capacitance_m2_per_F": 0.1, "added_oxide_thickness_A": 0.0}, "with_frozen_ions": {"method": "r²SCAN+rVV10, on 4×3 k-points with 0.15 eV of Gaussian smearing. A charged sheet over the film draws in 3×10¹² electrons per cm², and the values come from a straight line through the potential's change in the film. The ions are frozen.", "program": "Our DFT code (PAW, 500 eV)", "known_error": "The permittivity was 5% too high on average, against 36 measured crystals. This inverse capacitance wasn't compared with measurements. A k-mesh twice as fine moved it by up to 0.3 m²/F on ten electrodes. VASP repeated it within 0.5 on five of the six stacks that had a value in both codes.", "warnings": ["Some of these results are doubtful; see the notes after them."], "errors_from_the_lines_bend_and_any_leak_alone": {"permittivity": 0.05, "inverse_capacitance_m2_per_F": 0.3}, "electronic_permittivity": 4.5, "inverse_interface_capacitance_m2_per_F": -2.2, "added_oxide_thickness_A": -0.8, "notes_on_the_results": {"warnings": ["The gate stack's results may be far off because 0.7% of the carriers leaked into the film. Try fewer carriers or a smaller smearing width. If the film atoms closest to the channel are conducting, move dielectric_boundary past them.", "The gate stack's results may be inaccurate because the permittivity varies by 1.1% near the middle of the film. Use a thicker film of one material."]}}, "bulk_crystal": {"method": "The dielectric response of the film's bulk crystal in r²SCAN+rVV10, along the film's normal, at 0 K and in a fixed cell", "program": "our DFT code", "known_error": "Against measurements, the electronic value was 5% too high on average (41 crystals). The static one was a median of 5% off (43), but up to 60% too high where a mode is soft, and over three times too high in rutile.", "pressure_at_this_lattice_GPa": 0.5, "static_permittivity": 29.5, "electronic_permittivity": 4.48}, "structure": {"about": "As relaxed above. The first 120 atoms are the film's.", "cell_in_the_plane_A": [[3.775, 5.338], [-7.55, 5.338]], "symbols": "O La Al O O O La Al O O O La Al O O O La Al O O O La Al O O O La Al O O O La Al O O O La Al O O O La Al O O O La Al O O O La Al O O O La Al O O O La Al O O O La Al O O O La Al O O O La Al O O O La Al O O O La Al O O O La Al O O O La Al O O O La Al O O O La Al O O O La Al O O O La Al O O Nb Nb Nb Nb Nb Nb Nb Nb Nb Nb Nb Nb Nb Nb Nb Nb Nb Nb Nb Nb Nb Nb Nb Nb Nb Nb Nb Nb Nb Nb Nb Nb Nb Nb Nb Nb Nb Nb Nb Nb", "positions_A": "-1.88 6.97 37.86; -3.77 7.95 36.93; -1.88 5.49 36.79; -3.77 5.19 36.95; -1.88 9.26 35.69; -1.88 6.54 35.33; -3.77 10.63 34.17; -1.88 8.00 34.19; -3.77 8.02 34.20; -1.88 6.76 32.74; -5.66 4.07 32.94; -3.77 7.99 31.51; -5.66 5.34 31.51; -3.77 10.66 31.51; -5.66 3.94 30.23; -1.88 6.60 30.11; -3.77 5.32 28.83; -1.88 7.99 28.83; -3.77 8.00 28.83; -1.89 6.70 27.45; -5.66 4.03 27.54; -3.77 8.00 26.16; -1.88 5.33 26.16; -3.77 5.33 26.16; -1.88 9.29 24.87; -1.88 6.62 24.77; -3.77 5.33 23.49; -1.88 8.00 23.49; -3.77 8.00 23.50; -1.89 6.72 22.07; -5.64 4.05 22.21; -3.78 7.99 20.84; -1.87 5.33 20.79; -3.77 5.34 20.79; -1.91 9.26 19.58; -1.84 6.56 19.34; -3.80 5.28 18.12; -1.91 8.03 18.21; -3.79 7.90 18.27; -2.03 9.37 16.92; -5.66 6.97 37.86; 0.00 2.61 36.93; -5.66 5.49 36.79; -3.77 10.53 36.95; 1.89 3.92 35.69; -5.66 6.54 35.33; 0.00 5.30 34.17; 1.89 2.66 34.19; 0.00 2.68 34.20; -5.66 6.76 32.75; 1.89 4.07 32.93; 0.00 2.65 31.51; 1.89 5.34 31.51; 0.00 5.32 31.51; 1.89 3.94 30.23; -5.66 6.60 30.11; 0.00 -0.01 28.83; 1.89 2.65 28.83; 0.00 2.66 28.83; -5.66 6.70 27.45; 1.89 4.03 27.54; 0.00 2.66 26.16; -5.66 5.33 26.16; 0.00 -0.01 26.17; 1.88 3.96 24.86; -5.66 6.62 24.78; 0.00 -0.01 23.49; -5.66 8.00 23.49; 0.00 2.66 23.48; -5.65 6.71 22.10; 1.88 4.03 22.20; -0.01 2.66 20.82; -5.67 5.32 20.83; 3.77 5.33 20.87; 1.87 3.95 19.54; -5.74 6.59 19.40; -3.79 10.65 18.18; -5.65 8.01 18.20; 0.02 2.69 18.03; 2.01 3.95 16.84; -1.88 1.63 37.86; 0.00 7.95 36.93; 1.89 5.49 36.79; 0.00 5.19 36.95; -1.88 3.92 35.69; 1.89 6.54 35.33; -3.77 5.30 34.17; -1.88 2.66 34.19; -3.77 2.68 34.20; -1.88 1.42 32.75; -1.88 4.07 32.93; -3.77 2.65 31.51; -1.88 5.34 31.50; -3.77 5.32 31.51; -1.88 3.94 30.23; -1.88 1.27 30.11; 0.00 5.32 28.83; -1.88 2.65 28.83; -3.77 2.66 28.83; -1.88 1.36 27.45; -1.89 4.03 27.53; 0.00 8.00 26.16; 1.89 5.33 26.16; 0.00 5.33 26.16; -1.88 3.96 24.86; -1.88 1.29 24.79; 0.00 5.33 23.48; -1.89 2.66 23.49; 0.01 7.99 23.50; -1.89 1.38 22.10; -1.89 4.04 22.18; -3.76 2.66 20.80; 1.89 5.33 20.83; 0.01 5.36 20.84; -1.83 3.94 19.52; 1.93 6.62 19.39; 0.05 5.35 18.14; -1.86 2.71 18.11; -3.77 2.70 18.23; -1.90 4.19 16.76; -0.48 5.42 6.00; 0.47 6.76 8.25; -0.46 5.41 10.59; 0.47 6.72 12.88; -0.60 5.38 15.16; -4.25 8.09 6.00; -3.31 9.43 8.25; -4.26 8.10 10.61; -3.32 9.45 12.99; -4.26 8.07 15.39; -1.42 8.09 6.00; -4.25 4.09 8.25; -1.43 8.09 10.60; -4.28 4.09 12.90; -1.41 8.09 15.22; -2.36 2.75 6.00; -1.42 4.09 8.25; -2.36 2.74 10.60; -1.40 4.03 12.92; -2.46 2.67 15.25; 2.35 5.42 6.00; -0.48 1.42 8.25; 2.38 5.42 10.61; -0.46 1.41 12.99; 2.23 5.43 15.27; -6.14 5.42 6.00; -5.20 6.76 8.25; -6.16 5.43 10.61; -5.20 6.80 12.94; -6.00 5.50 15.30; -3.31 5.42 6.00; -2.36 6.76 8.25; -3.33 5.42 10.60; -2.39 6.76 12.91; -3.23 5.44 15.09; 0.47 2.75 6.00; 1.41 4.09 8.25; 0.47 2.75 10.62; 1.43 4.06 12.97; 0.49 2.66 15.51"}, "run_times": ["structure search with the learned potential PET-MAD and D3 (160 atoms): 454 s on 16 vCPUs (AMD EPYC).", "r²SCAN+rVV10 relaxation of the stack in our DFT code (160 atoms): 1,112 s on 32 vCPUs (AMD EPYC).", "r²SCAN+rVV10 gating of the stack with frozen ions in our DFT code (160 atoms): 636 s on 32 vCPUs (AMD EPYC).", "r²SCAN+rVV10 gating of the stack with relaxed ions in our DFT code (160 atoms): 3,404 s on 60 vCPUs (Intel Xeon).", "r²SCAN+rVV10 dielectric response of the bulk crystal in our DFT code (5 atoms): 20 s on 16 vCPUs (AMD EPYC)."]}